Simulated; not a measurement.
{"step": "W(C2H4)Br* → W(C2H4)* + Br*", "face": "W(110)", "about": "Part of a network of reactions for the thermal atomic layer deposition of W on itself. The slab was cut from the crystal at rev-vdW-DF2's lattice (a = 3.172 Å), and is 6.7 Å thick, with its lowest 50% of atoms held. In rev-vdW-DF2's tests of this slab with Cl, CO and an adatom, a finer k-mesh than the energies' moved an energy of adsorption by up to 0.04 eV (2.1%), a wider cell (where the site was the same) by 0.010 eV (0.5%), and more held layers by 0.02 eV (0.8%), where the percentages are of those energies' mean size.", "method": "Plane-wave PAW DFT in our DFT code. rev-vdW-DF2 made the structures and vibrations, from starts that learned potentials proposed, and r²SCAN+rVV10, optB88-vdW and RPBE are single points on those structures. optB88-vdW is close kin to rev-vdW-DF2, so their agreement shows little, and RPBE has no dispersion, so it binds large fragments too weakly. A star marks what is adsorbed. Each fragment is alone in its cell on a clean face, where a film that grows is crowded and rough. Energies are electronic, with no zero-point energy unless they say so. The slab is W64, with its lowest 32 atoms held, in a cell of 1.14 nm² by 22.5 Å, with a dipole correction. Its k-mesh is 3×3 for structures and 3×3 for energies, which are extrapolated from a Gaussian smearing of 0.2 eV. Each energy had a search for lower electronic states. rev-vdW-DF2's also tested for a magnet, and the other methods have spin only where it found one. Wavenumbers are with the slab held still, so by the reduced mass the stretch of a bond to one of its atoms is too low, by up to about half where that atom is much the lighter. Reactants and products are each at their lowest found, and apart, from runs that aren't among those timed here. Atoms count as bonded within 1.22 times the sum of their covalent radii plus 0.1 Å, and hollows of different stacking aren't told apart.", "search": "The learned potential PET-MAD began 18 scans and 40 guesses with the bonds half made, and refined the lowest, which it also tried at 24 other places. Another learned potential climbed from 32 copies of the lowest tops. DFT tried 3 of the lowest paths, and a lower one may exist. Moves between sites and conformers are taken to be faster than the step. One calculator jumped between all these structures, which is the likely cause of any warning on its trajectory's energy.", "known_errors": ["Against 15 barriers of small molecules on Ru, Rh, Ir and NiAl, derived from measurements (three are those of functionals that match molecular beams, one of them RPBE), the mean absolute error was 0.41 eV (46% of the mean size) in rev-vdW-DF2, 0.50 (55%) in r²SCAN+rVV10, 0.35 (39%) in optB88-vdW and 0.16 (18%) in RPBE. On average rev-vdW-DF2 put the 7 from the gas 0.56 eV (77%) too low, the 5 splittings on the surface 0.29 eV (31%) too low and the 3 recombinations 0.28 eV (22%) too high. In rev-vdW-DF2, 29 differences between them of over 0.2 eV (0.87 on average) were 58% off, and 86% had the right sign. So rev-vdW-DF2 missed our pass mark (0.2 eV and 25%, with differences under 50% off and 85% right in sign). RPBE met it. Trends between faces are barely tested. No measured case had a halogen, a precursor or a large ligand, or was on Mo or a silicide.", "In all 26 whole reactions that were checked against tabulated enthalpies (of metal halides, carbonyls and RuO₄), all four methods put the way from the gaseous precursor to the film too far uphill, by a mean 1.6 to 1.9 eV a molecule (47% to 57% of the mean size). Their spread doesn't show this error, and how it's shared among the steps is unknown.", "A random 162 steps were searched again on PET-MAD alone, about three times as hard and from another seed. In rev-vdW-DF2 its top was over 0.1 eV lower (about 14% of a typical barrier) in 24, and that much higher in 11. Only 10 of the lower ones were converged saddles that lead to the products, and those were at most 0.5 eV lower.", "As a test of the program alone, VASP made r²SCAN+rVV10 single points on the same structures for 1099 steps of smaller fragments without spin. Its barriers differed from our DFT code's by a mean 0.004 eV (0.6% of their mean size), and by at most 0.03."], "outcome": "The top is a saddle that was converged on DFT's forces, with a negative curvature along its mode. DFT relaxations from its two sides gave the structures before and after it. Those could stop at 0.05 eV/Å, so either may be a shelf and no true minimum.", "top_above_the_reactants_eV": {"rev-vdW-DF2": 0.47, "r²SCAN+rVV10": 0.53, "optB88-vdW": 0.5, "RPBE": 0.59, "range": "0.12 eV, 23% of their mean size (0.06 eV without RPBE)"}, "reaction_energy_eV": {"rev-vdW-DF2": 0.3, "r²SCAN+rVV10": 0.27, "optB88-vdW": 0.36, "RPBE": 0.41, "range": "0.14 eV, 42% of their mean size (0.09 eV without RPBE)", "signs": "agree"}, "rates": {"about": "By transition-state theory, at kT/h over the highest in free energy of the top and the two sides, with no tunnelling, diffusion or count of equivalent paths. Where two fragments meet, a constant is per site, and is to be multiplied by both coverages. The adsorbate's atoms vibrate harmonically on a rigid slab, with imaginary modes and those under 50 cm⁻¹ raised to that, which understates the entropy of what is loosely bound.", "°C": [200, 300, 400], "forward": {"rev-vdW-DF2_zero_point_change_to_the_top_eV": -0.02, "rev-vdW-DF2_prefactor_over_the_top_at_300_°C_per_s": "2.1e+12", "log10_rate_constant_per_s": {"rev-vdW-DF2": [7.5, 8.3, 8.9], "r²SCAN+rVV10": [6.9, 7.8, 8.5], "optB88-vdW": [7.1, 8.1, 8.7], "RPBE": [6.2, 7.3, 8.1], "range": [1.3, 1.0, 0.8], "range_without_RPBE": [0.6, 0.5, 0.4]}}, "backward": {"rev-vdW-DF2_zero_point_change_to_the_top_eV": -0.01, "rev-vdW-DF2_prefactor_over_the_top_at_300_°C_per_s": "3.6e+12", "log10_rate_constant_per_s": {"rev-vdW-DF2": [10.8, 11.1, 11.3], "r²SCAN+rVV10": [10.0, 10.4, 10.8], "optB88-vdW": [11.1, 11.4, 11.6], "RPBE": [10.8, 11.1, 11.3], "range": [1.1, 1.0, 0.8], "range_without_RPBE": [1.1, 1.0, 0.8]}}}, "in_rev-vdW-DF2": {"apart": {"W(C2H4)Br*": "W to 4 W; Br to 1 W; C to 3 W; C to 1 W", "W(C2H4)*": "W to 4 W; C to 3 W; H to 1 W; C to 1 W", "Br*": "Br to 3 W"}, "along_the_path": {"before": {"eV_against_the_top_on_the_structures_mesh": -0.45, "parting_W1–Br2_Å": 2.54, "bonded": "W to 4 W; Br to 1 W; C to 3 W; H to 1 W; C to 1 W"}, "top": {"eV_against_the_top_on_the_structures_mesh": 0.0, "parting_W1–Br2_Å": 3.33, "bonded": "W to 4 W; Br to 2 W; C to 3 W; H to 1 W; C to 1 W"}, "after": {"eV_against_the_top_on_the_structures_mesh": -0.13, "parting_W1–Br2_Å": 3.94, "bonded": "W to 4 W; Br to 3 W; C to 3 W; H to 1 W; C to 1 W"}}, "at_the_top": {"bonds_to_the_slab_Å": {"W1–W(s)": [2.48, 2.49, 2.83, 2.88], "Br2–W(s)": [2.63, 2.85], "C3–W(s)": [2.34, 2.35, 2.46], "H4–W(s)": [2.08], "C6–W(s)": [2.28]}, "own_bonds_Å": {"C3–H4": 1.15, "C3–H5": 1.13, "W1–C6": 2.28, "C3–C6": 1.52, "C6–H7": 1.1, "W1–H8": 2.11, "C6–H8": 1.14}, "bader_charge_e": -1.19, "bader_charges_e": {"W1": 0.17, "Br2": -0.52, "C3": -0.47, "H4": -0.03, "H5": 0.03, "C6": -0.39, "H7": 0.05, "H8": -0.02}, "work_function_eV": {"clean": 5.02, "with_it": 4.24}, "d_band_centre_of_the_bonded_atoms_when_clean_eV": 0.0, "largest_move_of_a_slab_atom_Å": 0.18, "wavenumbers_cm-1": "53i 32 81 107 153 170 202 281 334 364 448 607 659 905 955 1081 1112 1150 1299 1323 2387 2500 2694 2979", "structure_Å": "W1 0.00 0.00 1.91; Br2 2.89 -1.57 2.40; C3 -3.39 0.44 1.77; H4 -3.60 -0.67 2.03; H5 -4.24 1.02 2.22; C6 -2.06 0.82 2.40; H7 -2.10 1.75 2.99; H8 -1.74 -0.02 3.10; W(s) -0.95 -1.33 0.03; W(s) -1.90 1.29 0.18; W(s) 1.73 -1.27 0.06; W(s) 0.86 1.34 0.01; W(s) 4.48 -1.29 0.04; W(s) -3.71 -1.27 0.04; W(s) -4.66 1.36 0.02"}}, "run_times": ["a search for a fragment's poses with the learned potential PET-MAD (72 atoms): 740 s on 16 vCPUs (Intel Xeon).", "a search for a step's saddles with the learned potential PET-MAD (72 atoms): 421 s on 16 vCPUs (AMD EPYC).", "rev-vdW-DF2 search for a saddle and its ends in our DFT code, with the learned potential PET-MAD choosing the steps (72 atoms): 1,810 s on 16 vCPUs (Intel Xeon).", "rev-vdW-DF2 relaxation of a slab in our DFT code (64 atoms): 78 s on 16 vCPUs (Intel Xeon).", "rev-vdW-DF2 single point on a slab in our DFT code, with a search for lower electronic states, 3 runs (64 to 72 atoms): 35 to 337 s each on 16 vCPUs (AMD EPYC).", "r²SCAN+rVV10 single point on a slab in our DFT code, with a search for lower electronic states, 2 runs (64 to 72 atoms): 196 to 268 s each on 16 vCPUs (Intel Xeon).", "optB88-vdW single point on a slab in our DFT code, with a search for lower electronic states, 2 runs (64 to 72 atoms): 53 to 75 s each on 16 vCPUs (AMD EPYC).", "RPBE single point on a slab in our DFT code, with a search for lower electronic states, 2 runs (64 to 72 atoms): 36 to 186 s each on 16 vCPUs (AMD EPYC, Intel Xeon).", "searches for saddles and their ends with a learned potential, and not DFT (72 atoms): 18 s on one shared H100.", "rev-vdW-DF2 force constants of an adsorbate by finite differences in our DFT code, 2 runs (72 atoms): 811 to 815 s each on 16 vCPUs (AMD EPYC)."]}